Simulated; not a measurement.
{"formula": "Sr2ScRh4Sn3", "space_group": "P-4m2", "property": "orbital make-up of the electronic states", "method": {"name": "r²SCAN, with Löwdin's projections of the states", "program": "our DFT code", "known_error": "In our tests on 61 crystals, our DFT code and VASP agreed within 0.05 eV on a centre and 1 point on a share nine times in ten, but another choice of orbitals often changes a share by 10 to 60% of itself, and typically moves a centre by 0.1 eV, or by 0.3 for an early metal's d and 0.7 for a metal's p."}, "notes": ["Our DFT code projects the states on free atoms' orbitals, made orthogonal by Löwdin's method, and our own script averages over energy, so counts and shares are approximate.", "A shell's centre is the mean energy of the middle 80% of its filled states, over all its element's atoms, and its marks are the means around their 10% and 90% points. Its count includes its share of the bonds, so a formally empty shell has one too.", "Energies are from the Fermi level, and states are counted down to −12 eV, or −17 for Sc 3d, Sn 5s and Sn 5p. A shell may have gaps between its marks, so its centre is a mean and needn't be a level. Weight in a distant band can pull a mark far out, and the centre too.", "Densities of states are of both spins, and are converged to about 5%, except beside narrow peaks and in dips. Those at the Fermi level are averaged over about 0.1 eV, so beside a steep edge they take in its tail.", "The rest of the states lies in shells that aren't named, such as most elements' outer s, or in no orbital, as between the atoms. Most metals' empty p shells aren't projected on, so their neighbours' counts and shares take in part of that weight.", "The empty d shell of Sr is projected on for the shares, and not for the counts.", "The d shells of Sr and Sc are wide enough to take in part of the neighbours' states, so their weight in the filled states and at the Fermi level can be too high.", "These states are calculated without spin–orbit coupling, which would split Sn 5p."], "structure": {"cell": {"a": 4.42, "c": 11.303}, "sites": [["Sr", "2g", 0, 0.5, 0.2602], ["Sc", "1a", 0, 0, 0], ["Rh", "1c", 0.5, 0.5, 0.5], ["Rh", "1d", 0, 0, 0.5], ["Rh", "2g", 0, 0.5, 0.864], ["Sn", "1b", 0.5, 0.5, 0], ["Sn", "2g", 0, 0.5, 0.6245]], "relaxed_in": "r²SCAN", "starting_structure": "a calculated one from the Alexandria database"}, "values": {"filled_shells": {"Sc 3d": {"electrons_per_atom": 1.7, "centre_eV": -2.2, "lower_mark_eV": -4.5, "upper_mark_eV": -0.4}, "Rh 4d": {"electrons_per_atom": 8.6, "centre_eV": -2.35, "lower_mark_eV": -3.8, "upper_mark_eV": -1.3}, "Sn 5s": {"electrons_per_atom": 1.5, "centre_eV": -7.91, "lower_mark_eV": -8.7, "upper_mark_eV": -4.1}, "Sn 5p": {"electrons_per_atom": 2.9, "centre_eV": -2.97, "lower_mark_eV": -4.4, "upper_mark_eV": -0.6}}, "states_at_the_fermi_level_per_eV_per_atom": 0.46, "mean_states_per_eV_per_atom_in_ranges_from_the_fermi_level": {"−1.5 to 0 eV": 0.56, "−0.3 to 0 eV": 0.5, "0 to 0.3 eV": 0.51, "0 to 1.5 eV": 0.64}, "shares_at_the_fermi_level_percent": {"Rh 4d": 30, "Sn 5p": 24, "Sr 4d": 18, "Sc 3d": 12, "Sn 5s": 2, "the rest": 13}, "states_at_the_fermi_level_per_eV_per_atom_of_its_element": {"Sr 4d": 0.41, "Sc 3d": 0.56, "Rh 4d": 0.35, "Sn 5s": 0.035, "Sn 5p": 0.37}}, "ground_state": {"method": "r²SCAN", "program": "our DFT code", "energy_above_hull_meV_per_atom": 47, "magnetic_order": "none"}, "notes_on_the_results": {"notes": ["Within 1.5 eV of the Fermi level the density of states, per eV and atom and averaged over about 0.1 eV, is highest (1.14) at the lower end of that range. Within 1.5 eV of the Fermi level it is lowest (0.39) at −0.70 eV."]}, "run_times": {"this_property": ["Our DFT code, r²SCAN single point with density of states, 2 runs (10 atoms, 256 k-points, 1,350-point k-mesh for the density of states): 37 to 43 s each on 16 vCPUs (AMD EPYC).", "Of these, the runs added for the analysis of the shells (methods run: r²SCAN) used 9.9 vCPU-minutes.", "Of these, the runs added for the analysis of the Fermi level (methods run: r²SCAN) used 11 vCPU-minutes.", "A calculation may also rest on runs that weren't added for it."]}}